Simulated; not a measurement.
{"formula": "MoNi2Pt2", "space_group": "C2/m", "property": "plasma frequency and Fermi velocity", "method": {"name": "r²SCAN", "program": "The DFT code and BoltzTraP2 26.3.1", "known_error": "In our tests on 28 metals, its plasma frequencies missed the measured ones by 13% in the median and were mostly too high, most of all in the magnets Fe and FeSn, at 1.7 and 2.6 times the measured."}, "notes": ["BoltzTraP2 interpolated the bands from 2295 irreducible k-points. The sums over the Fermi surface are at 300 K, without spin–orbit coupling. The plasma frequency is Drude's, unscreened. All electrons are taken to have one mean free path λ, which isn't calculated. Correlations that make electrons heavier are left out."], "structure": {"cell": {"a": 8.289, "b": 3.737, "c": 5.952, "beta": 133.5}, "sites": [["Mo", "2a", 0, 0, 0], ["Ni", "4i", 0.3903, 0, 0.1855], ["Pt", "4i", 0.2051, 0, 0.6136]], "relaxed_in": "r²SCAN", "starting_structure": "a calculated one from the Alexandria database"}, "values": {"plasma_frequency_eV": 3.75, "rms_fermi_velocity_1e5_m_per_s": 3.05, "resistivity_times_mean_free_path_1e-16_ohm_m2": 12.0, "lowest_plasma_frequency_eV": 3.13, "highest_plasma_frequency_eV": 4.14, "resistivity_times_mean_free_path_along_best_axis_1e-16_ohm_m2": 9.96, "resistivity_times_mean_free_path_along_worst_axis_1e-16_ohm_m2": 15.9}, "ground_state": {"method": "r²SCAN", "program": "dft", "energy_above_hull_meV_per_atom": 30, "magnetic_order": "none"}, "notes_on_the_results": {"notes": ["The plasma frequency is 4.14 eV along b, 3.90 at 7° from a and 3.13 at 7° from the normal to the ab plane, with a root mean square of 3.75. On their own k-mesh, these sums have 0.77 states per eV and atom at the Fermi level.", "The resistivity times λ is 9.96 × 10⁻¹⁶ Ω m² along b, 11.4 at 12° from a and 15.9 at 12° from the normal to the ab plane, with a harmonic mean of 12.0."]}, "run_times": {"this_property": ["r²SCAN single point with band energies, 3 runs (5 atoms, 768 k-points): from 20 s to 24 s (both of those: bands at 320 k-points) on 4 vCPUs (AMD EPYC), summing to 66 s.", "r²SCAN single point with band energies, 3 runs (5 atoms, 768 k-points): from 9 s (bands at 814 k-points) to 15 s (bands at 1,147 k-points) on 16 vCPUs (AMD EPYC), summing to 37 s.", "BoltzTraP2, band interpolation and Boltzmann transport, 3 runs (5 atoms, 7 bands): from 4 s (328 irreducible k-points) to 34 s (2,295 irreducible k-points) on 4 vCPUs (AMD EPYC), summing to 44 s.", "Together these used 17 vCPU-minutes."]}}